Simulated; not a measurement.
{"formula": "Na2CaGe6O14", "space_group": "C2", "property": "refractive index and optical absorption", "method": {"name": "r²SCAN by independent particles, moved to HSE06's gap, without excitons, local fields, phonons or spin–orbit coupling", "program": "dft", "known_error": "In our tests on 54 crystals with direct gaps over 1.2 eV, it missed the refractive index measured below the gap by 3% on average, while Abbe numbers were about a quarter too high, and absorption near the edge was often only half the measured."}, "notes": ["The remaining notes are on the crystal's structure and ground state.", "The gap in r²SCAN is typically 20 to 30% too narrow, by our tests."], "values": {"refractive_index_at_long_wavelengths": 1.74, "electronic_permittivity": 3.02, "refractive_index_at_589_nm": 1.76, "refractive_index_at_589_nm_by_polarisation": {"at 5° from a": 1.74, "along b": 1.74, "nearly perpendicular to the ab plane": 1.79}, "birefringence_at_long_wavelengths": 0.049, "birefringence_at_589_nm": 0.051, "abbe_number": 49, "onset_of_direct_absorption_at_1_per_μm_eV": 5.12, "onset_above_band_gap_eV": 0.35, "onset_of_direct_absorption_at_10_per_μm_eV": 6.04, "direct_absorption_at_589_nm_per_μm": 0, "efficiency_of_an_ideal_solar_cell_0.5_μm_thick_by_direct_absorption_percent": 0.0}, "structure": {"cell": {"a": 14.053, "b": 8.228, "c": 4.851, "beta": 90.16}, "sites": [["Na", "4c", 0.2102, 0, -0.0025], ["Ca", "2a", 0, 0.6283, 0], ["Ge", "2a", 0, 0.2079, 0], ["Ge", "2b", 0, 0.9674, 0.5], ["Ge", "4c", 0.1235, 0.3365, 0.5047], ["Ge", "4c", 0.1642, 0.7123, 0.5217], ["O", "4c", 0.0443, 0.3806, 0.2338], ["O", "4c", 0.0641, 0.0622, 0.237], ["O", "4c", 0.0736, 0.8288, 0.6859], ["O", "4c", 0.1077, 0.1936, 0.7671], ["O", "4c", 0.1461, 0.5211, 0.6867], ["O", "4c", 0.1537, 0.706, 0.1758], ["O", "4c", 0.2314, 0.2941, 0.3315]], "relaxed_in": "r²SCAN", "starting_structure": "a calculated one from the Materials Project"}, "ground_state": {"method": "r²SCAN", "program": "dft", "energy_above_hull_meV_per_atom": 11, "magnetic_order": "none"}, "notes_on_the_results": {"notes": ["Every transition is moved up by 1.16 eV, which makes the least direct gap 4.99 eV, as in HSE06. The band gap in HSE06 is 4.77 eV, and without phonons nothing is absorbed between the two.", "The transition across r²SCAN's least direct gap, at Γ, is weak: its Kane energy 2|p|²/m is 0.05 eV, as a mean over polarisations. The first transition at that point whose mean Kane energy is 1 eV or more lies 0.05 eV higher.", "Some polarisation reaches 1 per μm at 5.05 eV, and at 5.27 eV all of them do, a spread of 0.22 eV. The first polarisation lies along b and the last at 27° from c, 90° apart.", "Up to 12 eV, the mean ε₂, smoothed by 0.1 eV, has a peak of 3.6 at 11.2 eV.", "The onsets share the error of HSE06's gap. In our tests on crystals other than halides to which it gave 4 to 6 eV, HSE06 missed 14 measured band gaps by 0.4 eV on average, nearly always too narrow, and 28 edges of absorption by as much, either way."]}, "run_times": {"this_property": ["HSE06 single point with band energies (23 atoms, 36 k-points, bands at 3 k-points): 45 s on 16 vCPUs (Intel Xeon).", "r²SCAN single point with independent-particle optics (23 atoms, 60 k-points, 167 bands, k·p interpolation between the k-points): 3.1 min on 4 vCPUs (Intel Xeon).", "r²SCAN single point with independent-particle optics (23 atoms, 60 k-points, 1 k-point for the optics, 43 empty bands): 89 s on 4 vCPUs (Intel Xeon).", "Together these used 30 vCPU-minutes."]}}